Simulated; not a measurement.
{"formula": "GaAs", "space_group": "F-43m", "property": "point defect", "of": {"defect": "Li on Ga's site"}, "method": {"name": "DD-RSH-CAM supercell at one k-point, with the atoms relaxed from where r²SCAN left them after a search in PBEsol, and corrected for its size, with r²SCAN's changes of energy in a larger supercell of 128 atoms", "program": "VASP 6.6.1, with our DFT code for the band gap and the permittivities, and pydefect 0.10.1 for the correction", "known_error": "This sort of defect wasn't checked systematically, but donors' levels deeper than 0.1 eV were 0.4 eV from measured ones on average, and anion vacancies' 0.2 eV; those tests had no larger supercell and no relaxation in the hybrid. This method failed a later check on impurities of many sorts, though it would have passed without the cases in Ge. It missed 6 of 24 measured levels, and we allowed at most a fifth. With each missed one put at a band edge, it was off by 19% of the gap on average, and a guess of mid-gap by 28%. That leaves out 82 more, which it hadn't settled or hadn't been run for. Of the 17 in hosts other than Ge it missed 3, and was off by 14%, against that guess's 25%."}, "notes": ["Charges from 0 to −2 were calculated, in a supercell of 54 atoms whose images lie 12.0 Å apart. There, at one mean-value k-point, away from Γ, VASP relaxed eight defect structures with PBEsol, and then, with r²SCAN, the best at each charge that the defect held. A relaxation stops, often at its first step in the second functional, once it is predicted to gain under 4 meV more in the first or 8 meV in the second, and that gain is counted. One that runs out of steps may have up to 50 meV left. The size correction (after Kumagai and Oba) uses a static permittivity of 13.6.", "Only the nearest neighbours are listed, so longer bonds may be left out."], "caution": "Some of these results are doubtful; see the notes after them.", "structure": {"cell": {"a": 5.666}, "sites": [["Ga", "4a", 0, 0, 0], ["As", "4c", 0.25, 0.25, 0.25]], "relaxed_in": "r²SCAN", "starting_structure": "a measured one from the Crystallography Open Database"}, "values": {"host_band_gap_eV": 1.53, "stable_charges": [0, -1, -2], "further_charges_may_be_stable": true, "transition_levels": [{"charges": "0/-1", "above_valence_band_eV": null, "below_conduction_band_eV": null}, {"charges": "-1/-2", "above_valence_band_eV": null, "below_conduction_band_eV": null}]}, "ground_state": {"method": "r²SCAN", "program": "our DFT code", "energy_above_hull_meV_per_atom": 0, "magnetic_order": "none"}, "notes_on_the_results": {"notes": ["VASP then relaxed the perfect cell and two of the defect's structures in DD-RSH-CAM, on the same lattice. The perfect cell's atoms hardly moved. The valence-band top is the perfect cell's highest level, moved by r²SCAN's step from its k-point to the true top, and the gap of 1.5 eV is DD-RSH-CAM's by our DFT code. DD-RSH-CAM's share of exact exchange falls from 100% at short range to 9% at long range, which is the inverse of the crystal's electronic permittivity, and is half way between at 0.4 Å.", "A carrier is widely spread in the hybrid. In so small a cell its exchange with itself and the size correction then make its level too deep, so that isn't settled. In our tests such acceptors came out 0.15 to 0.35 eV deeper than measured.", "With r²SCAN, VASP also relaxed the states that are stable or nearly so in a larger supercell, of 128 atoms whose images lie 16.0 Å apart, and corrected them likewise. That changed their energies by −0.02 eV at −2. DD-RSH-CAM wasn't run in that cell, and its energies at those charges are given the same changes.", "As the Fermi level rises through the gap, the defect's charge goes from 0 to −1, then −2. (0/−1) isn't settled: at a charge of 0, a further hole may well be held like the one before it, but this method can't show by how much. (−1/−2) isn't settled, and came out 0.52 eV above the valence-band top and 1.01 eV below the conduction-band bottom. It isn't known whether the defect can turn positive.", "Counting from the valence-band top, the study from r²SCAN's energies, in HSE06's gap of 1.4 eV, has (0/−1) shallow, about 0.031 eV from the valence-band top by a hydrogen-like model; (−1/−2) shallow, about 0.12 eV from the valence-band top by a hydrogen-like model.", "At a charge of −2, it has 4 As at 2.37 to 2.40 Å, where Ga had 4 As at 2.45 Å. At a charge of −1, with one unpaired electron and 41% of the atoms' spin on three As, it has 4 As at 2.40 Å, where Ga had 4 As at 2.45 Å.", "The defect's own relaxation in DD-RSH-CAM gained 0.02 eV at −1 and 0.00 eV at −2. At a charge of −1 a carrier has a wide orbital, which in so small a cell gains up to 0.15 eV too much by exchange with itself, so it may be bound that much less.", "The following capture's numbers are only for information, and aren't settled, since its level isn't. At a charge of −1 the defect can capture an electron from the conduction-band bottom, which frees 1.01 eV. The atoms then move, by 1.3 amu^½ Å in mass-weighted distance, and give 0.09 eV to phonons, so the emission peaks at 0.92 eV. Of that relaxation, 0.03 eV is the correction for the cell's size, mostly for the ions' polarisation beyond it. The motion and its forces are only those within the cell. They relax too little within the cell for the phonons' energy to be told from noise, but by a classical estimate the band is 0.16 eV wide at half its height at 300 K. As it came, that energy is 29 meV, for a Huang–Rhys factor of 3.2, which is only for information. The two states' parabolas cross 2.3 eV up, which is the classical barrier to capture without light. Any error in DD-RSH-CAM's gap passes into these energies.", "The functionals r²SCAN, HSE06 and DD-RSH-CAM agree that this defect can turn negative (an acceptor level), and that it is stable at a charge of 0, −1 and −2. A level counts here however deep it is, and needn't dope the crystal. Further charges may be stable in each. No level has a value in two of them. These results aren't independent: each hybrid starts from r²SCAN's structures and spins and tries no other charge, and r²SCAN takes HSE06's band edges.", "Across a series of dopants on Ga's site in this crystal, r²SCAN, HSE06 and DD-RSH-CAM mostly agree on the trend of the levels that all three give as values. Among 19 dopants, 142 pairs of those levels have the same charges and lie at least 5% of the gap apart in some functional, and all three put 128 of these pairs in the same order. That leaves out any level that one of them doesn't settle, on which they may agree less. On whether a dopant can turn positive, negative, both or neither anywhere in the gap, they agree for 26 of the 29 whose stable charges all three give.", "The remaining notes are on the crystal's structure and ground state.", "At its size, the gap in r²SCAN is typically 20 to 40% too narrow, by our tests, and can be under half the real one."]}, "run_times": {"this_property": ["Our DFT code, r²SCAN DFPT permittivity and Born charges with their ground state (2 atoms, 8×8×8 k-mesh, further k-points of its own for the field's response): 8 s on 4 vCPUs (Intel Xeon).", "Our DFT code, RPA@r²SCAN dielectric matrix at one q-point with its ground state (2 atoms, 2×2×2 k-mesh, 408 empty bands, 150 eV screening cutoff): 3 s on 4 vCPUs (Intel Xeon).", "Our DFT code, DD-RSH-CAM single point (2 atoms, 7×7×7 k-mesh): 7 s on 16 vCPUs (Intel Xeon).", "Our DFT code, DD-RSH-CAM's screened stand-in single point with band energies (2 atoms, 7×7×7 k-mesh, bands at 1 k-point): 9 s on 16 vCPUs (Intel Xeon).", "Our DFT code, r²SCAN single point (2 atoms, 6×6×6 k-mesh): 3 s on 4 vCPUs (AMD EPYC).", "Our DFT code, HSE06 single point with band energies (2 atoms, 7×7×7 k-mesh, bands at 1 k-point): 8 s on 16 vCPUs (AMD EPYC).", "Our DFT code, r²SCAN single point with band energies (2 atoms, 7×7×7 k-mesh, bands at 4 k-points): 4 s on 4 vCPUs (AMD EPYC).", "Our DFT code, r²SCAN DFPT Γ-point phonons, permittivity and Born charges with their ground state (2 atoms, 8×8×8 k-mesh, further k-points of its own for the field's response): 16 s on 4 vCPUs (Intel Xeon).", "pydefect, finite-size charge corrections, 11 runs: 2 to 4 s each on 4 vCPUs, summing to 26 s.", "Its runs, timed or not, include those on the perfect crystal, and the semilocal search for the defect's structures."]}}